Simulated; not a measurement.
{"formula": "Pt8Ga2Sb", "space_group": "C2/m", "property": "relaxed structure and formation energy", "method": {"name": "r²SCAN", "program": "our DFT code", "known_error": "On alloys and other crystals with few anions or none in our tests, it missed measured formation enthalpies by 0.05 eV per atom and volumes by 1.5% on average. Its competing phases and elements may have used any of our builds. Put on one zero, their energies agreed within 0.13 meV per atom in nine of ten, but about one magnetic run in fifty ended in another state."}, "notes": ["A learned potential took the relaxation's first steps, and DFT finished it. No distortion of lower symmetry was looked for, except any that an order of spins or orbitals brings, so the crystal may be unstable against one.", "The values with spin–orbit coupling rest on a further run, with no atom moved. All the others leave it out. In our tests on six compounds, our DFT code and VASP differed by 0.01 eV per atom on average in the coupling's effect on the formation energy.", "The hull is built from a list of measured and predicted phases of these elements, in the same method. Most of those were relaxed by a learned potential and then loosely by DFT, which in a few left the potential's cell as it was.", "In our tests the cohesive energies of 22 transition metals missed by 0.4 eV per atom on average, and a compound carries its elements' errors in proportion.", "The states at the Fermi level are averaged over about 0.1 eV.", "A label such as Pt1 counts that element's sites, in the structure's order.", "The formation energy is relative to fcc Pt, α-Ga and rhombohedral Sb.", "Our list of phases has no other structure of this formula, so none was compared."], "values": {"formation_energy_eV_per_atom": -0.356, "energy_above_hull_meV_per_atom": 85, "cohesive_energy_eV_per_atom": 5.23, "band_gap_eV": 0.0, "states_at_fermi_level_per_eV_per_atom": 0.46, "unenhanced_sommerfeld_coefficient_mJ_per_K2_per_mol_of_atoms": 1.08, "density_g_per_cm3": 17.22, "volume_Å3_per_atom": 15.97, "magnetic_order": "none", "formation_energy_with_spin_orbit_eV_per_atom": -0.313, "band_gap_with_spin_orbit_eV": 0.0, "states_at_fermi_level_with_spin_orbit_per_eV_per_atom": 0.48, "dimensions_of_bonding": 3, "is_polar": false, "nearest_neighbours_Å": {"Pt–Ga": 2.55, "Pt–Sb": 2.58}, "neighbours": {"Pt1": "2 Ga at 2.56 Å, 9 Pt at 2.79 to 3.19 Å and 1 Sb at 3.29 Å", "Pt2": "1 Sb at 2.58 Å, 3 Ga (1 at 2.59 and 2 at 2.72 Å) and 8 Pt at 2.82 to 2.96 Å [distorted cuboctahedron]", "Pt3": "3 Ga (2 at 2.55 and 1 at 2.62 Å), 7 Pt at 2.79 to 3.19 Å and 2 Sb at 3.32 Å", "Pt4": "1 Ga at 2.65 Å, 2 Sb at 2.68 Å and 8 Pt at 2.80 to 3.05 Å", "Ga": "9 Pt at 2.55 to 2.72 Å", "Sb": "12 Pt (6 at 2.58 to 2.68 and 6 at 3.29 to 3.32 Å)"}, "shortest_distances_of_other_pairs_Å": {"Ga–Ga": 3.59, "Sb–Sb": 3.85}, "lowest_mixture_of_other_formulas": [{"formula": "Pt3Ga", "space_group": "P4/mbm", "share_of_atoms": 0.727, "formation_energy_eV_per_atom": -0.48, "structure_is_from": "the Materials Project"}, {"formula": "Pt5Sb2", "space_group": "Cmcm", "share_of_atoms": 0.159, "formation_energy_eV_per_atom": -0.302, "structure_is_by_analogy": true}, {"formula": "Pt3Sb2", "space_group": "R32", "share_of_atoms": 0.114, "formation_energy_eV_per_atom": -0.387, "structure_is_from": "our own calculations"}], "energy_above_that_mixture_meV_per_atom": 85}, "structure": {"cell": {"a": 14.169, "b": 3.85, "c": 6.637, "beta": 104.04}, "sites": [["Pt", "4i", 0.0989, 0, 0.5021], ["Pt", "4i", 0.1752, 0, 0.9521], ["Pt", "4i", 0.3258, 0, 0.7203], ["Pt", "4i", 0.4747, 0, 0.2634], ["Ga", "4i", 0.2951, 0, 0.3154], ["Sb", "2a", 0, 0, 0]], "relaxed_in": "r²SCAN", "before_relaxation": {"source": "a calculated one from the Alexandria database", "space_group": "C2/m", "cell": {"a": 14.312, "b": 3.92, "c": 6.597, "beta": 104.08}, "sites": [["Pt", "4i", 0.0978, 0, 0.4952], ["Pt", "4i", 0.1754, 0, 0.949], ["Pt", "4i", 0.328, 0, 0.7288], ["Pt", "4i", 0.4718, 0, 0.2634], ["Ga", "4i", 0.2935, 0, 0.3216], ["Sb", "2a", 0, 0, 0]]}}, "notes_on_the_results": {"notes": ["No lower state came from starting with parallel spins."]}, "run_times": {"relaxation_and_ground_state": ["The learned potential PET-MAD, first guess at the structure, which DFT may not use (11 atoms): 13 s on 4 vCPUs (Intel Xeon).", "Our DFT code, r²SCAN single point, 2 runs (11 atoms): 11 s (72 k-points, spin-polarised) and 11 s (200 k-points, light settings) on 4 vCPUs.", "Our DFT code, r²SCAN single point, 3 runs (11 atoms): from 11 s (200 k-points, spin-polarised, light settings) to 20 s (600 k-points) on 16 vCPUs (Intel Xeon), summing to 44 s.", "Our DFT code, r²SCAN relaxation, 2 runs (11 atoms): 27 s (225 k-points, 9 steps) and 38 s (600 k-points, 5 steps) on 16 vCPUs (Intel Xeon).", "Our DFT code, r²SCAN single point with band energies (11 atoms, 240 k-points, bands at 366 k-points): 30 s on 16 vCPUs (Intel Xeon).", "Our DFT code, r²SCAN single point with density of states (11 atoms, 120 k-points, 960-point k-mesh for the density of states): 13 s on 16 vCPUs (Intel Xeon).", "Our DFT code, r²SCAN+SOC single point with density of states (11 atoms, 120 k-points, 960-point k-mesh for the density of states): 41 s on 16 vCPUs (Intel Xeon).", "Together these used 54 vCPU-minutes."]}}